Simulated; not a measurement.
{"formula": "Co2FeO4", "space_group": "Imma", "property": "surface energy and band edges", "of": {"face": "(0 1 1)", "termination": "half a plane of Fe, with Co at 0.61 Å beneath it as cut"}, "method": {"name": "r²SCAN+U (U = 2.3 eV on Co and 2.5 eV on Fe) on a slab", "program": "dft", "known_error": "Magnets with a gap are untested, and on ten faces of other crystals ionisation energies were on average 0.8 eV too low in r²SCAN and 0.4 eV off in HSE06, and up to 1.7 and 1.1 too low. No slab in those tests had a U."}, "notes": ["The slab was started in the crystal's magnetic order, and no other was tried at the face.", "The band edges are the crystal's own, and leave out the face's states in the gap.", "The moments are sizes, for each element's outermost atoms, however deep those lie. Each is within a sphere whose radius is about 0.4 of its atom's shortest bond, so a change in that bond at the face changes the value by that alone.", "The cut leaves half of one plane on each side, and a face that ends in a whole plane can have very different values.", "The cut breaks 10.1 Fe–O (2.01 to 2.02 Å) and 6.8 Co–O (1.98 Å) bonds per nm², for the two new faces together.", "The slab is bare and stoichiometric. A learned potential (PET-OMat) chose its cut and starting positions, from which r²SCAN+U relaxed it, with its middle held. A reconstruction may have been missed.", "The remaining notes are on the crystal's structure and ground state.", "In our tests on oxides, the gap in r²SCAN with a U missed measured ones by 0.5 eV on average, and was about as often too wide as too narrow.", "r²SCAN+U can choose the wrong magnetic order, or give one to a crystal that really has none."], "caution": "Some of these results are doubtful; see the notes after them.", "values": {"surface_energy_J_per_m2": 1.8, "ionisation_energy_eV": 4.24, "electron_affinity_eV": 2.86, "gap_at_face_eV": 0.71, "empty_surface_states_below_conduction_bottom_eV": 0.67, "tensile_surface_stress_averaged_over_directions_N_per_m": -0.5, "outer_atoms_move_out_from_slab_middle_A": {"Fe": -0.15}, "moment_within_spheres_of_topmost_atoms_μB": {"Fe": 3.18, "Co": 2.48}, "their_moment_within_spheres_in_the_crystal_μB": {"Fe": 3.98, "Co": 2.44}}, "structure": {"cell": {"a": 5.822, "b": 5.88, "c": 8.279}, "sites": [["Co", "4c", 0.25, 0.25, 0.25], ["Co", "4e", 0, 0.25, 0.6229], ["Fe", "4a", 0, 0, 0], ["O", "8h", 0, 0.0299, 0.2437], ["O", "8i", 0.2329, 0.25, 0.0171]], "relaxed_in": "r²SCAN+U (U = 2.3 eV on Co and 2.5 eV on Fe)", "starting_structure": "a calculated one from the Materials Project", "slab": {"atoms": 140, "thickness_A": 24.0, "surface_cell": {"a": 5.82, "b": 10.15, "gamma": 90.0}}}, "ground_state": {"method": "r²SCAN+U", "program": "dft", "energy_above_hull_meV_per_atom": 29, "magnetic_order": "ferrimagnetic"}, "notes_on_the_results": {"notes": ["Those differ slightly, which adds to the error of any difference between the runs, and can by itself fail a check.", "A calculation of the band edges in HSE06 failed.", "In the slab's middle, the orbitals that have a U started from the crystal's own filling. Near its faces they went on from a thinner slab's, which had started from that too. The free atoms were slightly shaken. Some or all of the outer Co and Fe ions ended in another filling than the crystal's. The outer ions' other fillings weren't searched, and one may lie lower.", "Another cut of this face, which the learned potential puts about as low or lower, wasn't calculated to the end or failed a check."]}, "run_times": {"this_property": ["The learned potential PET-OMat, first guess at the structure, which DFT may not use (14 atoms): 10 s on 4 vCPUs (AMD EPYC).", "The learned potential PET-OMat, screening and relaxations of candidate slabs, 3 runs (at most 96 atoms): from 2.2 min (1 face) to 7.0 min (12 faces) on 16 vCPUs (AMD EPYC), summing to 13 min.", "r²SCAN+U single point, 25 runs (spin-polarised): from 14 s (14 atoms, 225 k-points) to 86 min (70 atoms, 100 k-points, cell with vacuum) on 16 vCPUs, summing to 4.8 h.", "r²SCAN+U single point, 3 runs (14 atoms, 96 k-points, spin-polarised): 30 to 44 s each on 4 vCPUs (Intel Xeon), summing to 1.8 min.", "r²SCAN+U single point (140 atoms, 50 k-points, spin-polarised, cell with vacuum): 1.8 h on 32 vCPUs (Intel Xeon).", "r²SCAN+U relaxation in a fixed cell (42 atoms, 9 k-points, spin-polarised, cell with vacuum, 9 steps): 28 min on 16 vCPUs (AMD EPYC).", "r²SCAN+U relaxation in a fixed cell, 14 runs (spin-polarised): from 36 s (14 atoms, 96 k-points, 5 steps) to 34 min (70 atoms, 49 k-points, cell with vacuum, 5 steps) on 16 vCPUs, summing to 2.8 h.", "r²SCAN+U single point with band energies, 4 runs (spin-polarised, cell with vacuum): from 17 min (140 atoms, 15 k-points, bands at 22 k-points) to 42 min (140 atoms, 9 k-points, bands at 20 k-points) on 16 vCPUs, summing to 1.8 h.", "r²SCAN+U single point with band energies (14 atoms, 48 k-points, bands at 1 k-point, spin-polarised): 19 s on 4 vCPUs (Intel Xeon).", "HSE06 single point with band energies (14 atoms, 48 k-points, bands at 2 k-points, spin-polarised): 66 s on 16 vCPUs (Intel Xeon).", "HSE06 single point, with its SCF unconverged, 2 runs (42 atoms, 16 k-points, spin-polarised, cell with vacuum): 6.8 to 44 min each on 16 vCPUs.", "HSE06 single point, with its SCF unconverged, 5 runs (84 atoms, spin-polarised, cell with vacuum): from 43 min to 63 min (both of those: 6 k-points) on 32 vCPUs (Intel Xeon), summing to 4.2 h.", "HSE06 single point, unfinished (84 atoms, 4 k-points, spin-polarised, cell with vacuum): 5.0 h on 32 vCPUs (Intel Xeon).", "r²SCAN+U single point, with its SCF unconverged (70 atoms, 16 k-points, spin-polarised, cell with vacuum): 39 min on 16 vCPUs (AMD EPYC).", "r²SCAN+U single point, with its SCF unconverged, 2 runs (70 atoms, 100 k-points, spin-polarised, cell with vacuum): 3.4 to 6.1 h each on 32 vCPUs (Intel Xeon).", "r²SCAN+U single point (70 atoms, 16 k-points, spin-polarised, cell with vacuum): 2.0 h on 32 vCPUs (AMD EPYC).", "r²SCAN+U single point, out of memory (70 atoms, 100 k-points, spin-polarised, cell with vacuum): 18 s on 32 vCPUs (Intel Xeon).", "Together these used 904 vCPU-hours.", "These runs were for 6 cuts of its faces together."]}}